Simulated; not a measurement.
{"formula": "Sr2Rh5B4", "space_group": "Fmmm", "property": "plasma frequency and Fermi velocity", "method": {"name": "r²SCAN", "program": "The DFT code and BoltzTraP2 26.3.1", "known_error": "In our tests on 28 metals, its plasma frequencies missed the measured ones by 13% in the median and were mostly too high, most of all in the magnets Fe and FeSn, at 1.7 and 2.6 times the measured."}, "notes": ["BoltzTraP2 interpolated the bands from 636 irreducible k-points. The sums over the Fermi surface are at 300 K, without spin–orbit coupling. The plasma frequency is Drude's, unscreened. All electrons are taken to have one mean free path λ, which isn't calculated. Correlations that make electrons heavier are left out."], "structure": {"cell": {"a": 5.539, "b": 10.062, "c": 11.258}, "sites": [["Sr", "8i", 0, 0, 0.3562], ["Rh", "4a", 0, 0, 0], ["Rh", "8e", 0.25, 0.25, 0], ["Rh", "8f", 0.25, 0.25, 0.25], ["B", "16m", 0, 0.1649, 0.1282]], "relaxed_in": "r²SCAN", "starting_structure": "a calculated one from the Materials Project"}, "values": {"plasma_frequency_eV": 3.27, "rms_fermi_velocity_1e5_m_per_s": 3.7, "resistivity_times_mean_free_path_1e-16_ohm_m2": 19.7, "lowest_plasma_frequency_eV": 3.08, "highest_plasma_frequency_eV": 3.41, "resistivity_times_mean_free_path_along_best_axis_1e-16_ohm_m2": 17.9, "resistivity_times_mean_free_path_along_worst_axis_1e-16_ohm_m2": 21.0}, "ground_state": {"method": "r²SCAN", "program": "dft", "energy_above_hull_meV_per_atom": 1, "magnetic_order": "none"}, "notes_on_the_results": {"notes": ["The plasma frequency is 3.41 eV along a, 3.30 along c and 3.08 along b, with a root mean square of 3.27.", "The resistivity times λ is 17.9 × 10⁻¹⁶ Ω m² along a, 20.5 along c and 21.0 along b, with a harmonic mean of 19.7."]}, "run_times": {"this_property": ["r²SCAN single point with band energies, 5 runs (11 atoms, 7×7×7 k-mesh): from 7 s (bands at 99 k-points) to 22 s (bands at 636 k-points) on 16 vCPUs, summing to 65 s.", "BoltzTraP2, band interpolation and Boltzmann transport, 3 runs (11 atoms): from 5 s (5 bands, 99 irreducible k-points) to 7 s (5 bands, 636 irreducible k-points) on 4 vCPUs (AMD EPYC), summing to 17 s.", "Together these used 18 vCPU-minutes."]}}